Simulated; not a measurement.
{"series": "The residual resistivity of aluminides with S on sites of Al, about 6 for each 100 of all the crystal's sites", "what_changes": "the host", "about": "These values are gathered from the members' own records, and the series may have further members that aren't given here. A pair of members is compared in the methods that have both. The methods disagree on it if two put it in opposite orders, each by more than any stated margin, and it's otherwise too close to tell if one is within that margin. Signs are counted likewise. A percentage is null where the mean size is within the margin. Agreement between methods doesn't show that they're right.", "quantities": [{"quantity": "the residual resistivity, in µΩ·cm", "methods_and_checks": ["The Kubo–Greenwood formula on plane-wave DFT in VASP, with our own extrapolation from an added scattering rate η to none, in three random supercells of about 200 sites, with their atoms at rest after relaxations by a learned potential and then PBEsol. The cells' scatter leaves a value unsure by several per cent or more, in all the methods alike, so close members' order is unsure. We didn't calculate whether a crystal would hold so much disorder. We compared about 680 of our results with about 3 defects for each 100 sites, in PBEsol, with the dilute limit by another method and program, which they needn't match exactly. In hosts with ample carriers, about 530 defects with no spin gave a median of 0.99 times that limit, with four fifths between 0.78 and 1.22 times, and all between 0.3 and 2.5. Another 70 weak scatterers, whose limit is under 5 µΩ·cm, gave 0.8 to 2.3 times, and 34 that were run with spin 0.2 to 1.9. In semimetals and other hosts with few carriers, 46 gave 0.1 to 3.3 times. That leaves out the cases that we call unresolved and ten whose guests lay in another place, and no larger amount was compared. The functionals share these errors, so their spread is no bound on them. This method narrowly passed its lab check on crystals. r²SCAN (or PBEsol, for three with moments) was off by a factor of 1.32 on average, where our limit for passing is 1.35, against the measured residual resistivities of 21 crystals with 2 to 26% of vacancies or solutes. It gave 0.6 to 1.3 times the measured value, but 3.5 times for one nitride whose perfect crystal is unstable. It put in the right order all ten pairs that differ only in amount, and whose measured values differ by over 20%. None had interstitials or exchanged atoms, and none was of NiAl, TiN, Ru, Mo, Rh or Ir."], "members": [{"member": "CuAl2 (θ phase), with 6.2 for each 100 of all its sites, which is 9% of its Al sites", "note": "In the relaxation up to 11 of a cell's atoms on sites moved by over 0.6 Å, so many of its defects may have changed their form, and the name says only how they began.", "r²SCAN": 59.5, "PBEsol": 54.9, "LDA": 54.0}, {"member": "NiAl (CsCl type), with 6.1 for each 100 of all its sites, which is 12% of its Al sites", "note": "In the relaxation up to 7 of a cell's atoms on sites moved by over 0.6 Å, so many of its defects may have changed their form, and the name says only how they began. A relaxation stopped early, with forces of up to 0.09 eV/Å and pressures of up to 0.3 GPa.", "r²SCAN": 55.0, "PBEsol": 53.7, "LDA": 53.6}, {"member": "RuAl (CsCl type), with 6.1 for each 100 of all its sites, which is 12% of its Al sites", "r²SCAN": 21.9, "PBEsol": 22.4, "LDA": 22.4}], "agreement": {"margin": 2.0, "all methods": {"on_each_member's_sign": {"agree": 3, "disagree": 0}, "on_each_pair's_order": {"agree": 2, "disagree": 0, "too_close_to_tell": 1}}, "PBEsol against r²SCAN": {"on_each_member's_sign": {"agree": 3, "disagree": 0}, "on_each_pair's_order": {"agree": 2, "disagree": 0, "too_close_to_tell": 1}, "mean_difference": -1.8, "mean_absolute_difference_as_percent_of_the_mean_size": 4.7, "mean_absolute_difference_in_changes_between_members_as_percent_of_their_mean_size": 13.6}, "LDA against r²SCAN": {"on_each_member's_sign": {"agree": 3, "disagree": 0}, "on_each_pair's_order": {"agree": 2, "disagree": 0, "too_close_to_tell": 1}, "mean_difference": -2.13, "mean_absolute_difference_as_percent_of_the_mean_size": 5.4, "mean_absolute_difference_in_changes_between_members_as_percent_of_their_mean_size": 16.0}}}]}